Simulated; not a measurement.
{"formula": "Cu2PdBr8", "space_group": "C2/m", "property": "relaxed structure and formation energy", "method": {"name": "r²SCAN+U+rVV10 (U = 3 eV on Cu)", "program": "dft", "known_error": "On oxides, oxysalts and halides of mono- and divalent Cu in our tests, each left out of the fit of its elements' energies, it missed measured formation enthalpies by 0.02 eV per atom on average. Its competing phases and elements may have used any of our builds. Put on one zero, their energies agreed within 0.13 meV per atom in nine of ten, but about one magnetic run in fifty ended in another state."}, "notes": ["The hull is built from a list of measured and predicted phases of these elements, in the same method. Most of those were relaxed by a learned potential and then loosely by DFT, which in a few left the potential's cell as it was.", "The energies of the metals with a U, and of O₂, F₂ and Cl₂, each have a shift that is fitted to measured formation enthalpies.", "A label such as Br1 counts that element's sites, in the structure's order.", "Our list of phases has no other structure of this formula, so none was compared.", "In our tests on five chlorides and bromides, the gap in r²SCAN with a U was up to 1.5 eV too narrow."], "structure": {"cell": {"a": 10.472, "b": 10.035, "c": 6.314, "beta": 107.94}, "sites": [["Cu", "4i", 0.1755, 0, 0.6257], ["Pd", "2a", 0, 0, 0], ["Br", "4i", 0.2275, 0, 0.2899], ["Br", "4i", 0.4194, 0, 0.8124], ["Br", "8j", 0.0841, 0.1761, 0.798]], "relaxed_in": "r²SCAN+U+rVV10 (U = 3 eV on Cu)", "before_relaxation": {"source": "a calculated one from the Alexandria database", "space_group": "C2/m", "cell": {"a": 11.245, "b": 11.253, "c": 6.516, "beta": 108.98}, "sites": [["Cu", "4i", 0.1987, 0, 0.6799], ["Pd", "2a", 0, 0, 0], ["Br", "4i", 0.2114, 0, 0.3271], ["Br", "4i", 0.4222, 0, 0.8013], ["Br", "8j", 0.0937, 0.1551, 0.8233]]}}, "values": {"formation_energy_eV_per_atom": -0.277, "energy_above_hull_meV_per_atom": 97, "band_gap_eV": 0.19, "gap_is_direct": false, "least_direct_gap_eV": 0.39, "density_g_per_cm3": 4.59, "volume_Å3_per_atom": 28.69, "magnetic_order": "none", "dimensions_of_bonding": 2, "is_polar": false, "nearest_neighbours_Å": {"Cu–Br": 2.35, "Br–Br": 2.45, "Pd–Br": 2.49}, "neighbours": {"Cu": "4 Br (1 at 2.35, 2 at 2.42 and 1 at 2.46 Å) [CuBr₄, with angles of 86, 94, 106 and 130°]", "Pd": "6 Br (4 at 2.49 and 2 at 2.52 Å) [PdBr₆ octahedron]", "Br1": "1 Cu at 2.35 Å and 1 Pd at 2.52 Å (Cu–Br–Pd 103°)", "Br2": "1 Br at 2.45 Å and 1 Cu at 2.46 Å (Br–Br–Cu 140°)", "Br3": "1 Cu at 2.42 Å and 1 Pd at 2.49 Å (Cu–Br–Pd 88°)"}, "shortest_distances_of_other_pairs_Å": {"Cu–Pd": 3.41, "Cu–Cu": 3.53}, "lowest_mixture_of_other_formulas": [{"formula": "CuBr2", "space_group": "C2/m", "share_of_atoms": 0.545, "formation_energy_eV_per_atom": -0.451, "structure_is_from": "the Materials Project"}, {"formula": "PdBr3", "space_group": "C2/c", "share_of_atoms": 0.364, "formation_energy_eV_per_atom": -0.351, "structure_is_by_analogy": true}, {"formula": "Br2", "share_of_atoms": 0.091}], "energy_above_that_mixture_meV_per_atom": 97}, "notes_on_the_results": {"notes": ["DFT reaches this structure both by itself and after a learned potential has taken the relaxation's first steps. No distortion of lower symmetry was looked for, except any that an order of spins or orbitals brings, so the crystal may be unstable against one.", "With a gap as narrow as this crystal's, r²SCAN+U+rVV10 can put the wrong valley lowest, as it does in Ge.", "Through its 4 Br, Cu shares an edge with 1 Pd, and a corner with 1 Pd. Through its 6 Br, Pd shares edges with 2 Cu, and corners with 2 Cu.", "The strongest bonds, judged by their lengths, form layers, and the shortest contact between those is Br–Br at 3.69 Å.", "The formation energy is relative to Cu's fitted energy, fcc Pd (ferromagnetic in r²SCAN+rVV10, unlike the real metal; the moments lower that metal by about 10 meV per Pd atom) and solid Br₂.", "No lower state came from starting with parallel or opposed spins.", "Occupations of the d shells' natural orbitals, out of 1 for each spin, with U = 3 eV on Cu: Cu, 1.00, 0.99 × 3, 0.93 in both spins.", "The band gap is indirect, from Γ to a point near k = (1.02, 0.01, −0.29). The least direct gap lies at a point near k = (0, 0.01, 0.27). Here k is in the reciprocal axes of the conventional cell."]}, "run_times": {"relaxation_and_ground_state": ["The learned potential PET-MAD, first guess at the structure, which DFT may not use (11 atoms): 18 s on 4 vCPUs (AMD EPYC).", "r²SCAN+U+rVV10 single point, 5 runs (11 atoms): from 7 s (60 k-points, light settings) to 11 s (36 k-points, spin-polarised) on 4 vCPUs (AMD EPYC), summing to 46 s.", "r²SCAN+U+rVV10 single point, 9 runs: from 5 s (11 atoms, 60 k-points, spin-polarised, light settings) to 35 s (22 atoms, 40 k-points, spin-polarised, light settings) on 16 vCPUs, summing to 2.2 min.", "r²SCAN+U+rVV10 relaxation, 4 runs (11 atoms): from 15 s (120 k-points, 2 steps) to 38 s (36 k-points, 8 steps) on 16 vCPUs (Intel Xeon), summing to 1.9 min.", "r²SCAN+U+rVV10 single point with band energies, 4 runs (11 atoms, 120 k-points): from 6 s (bands at 34 k-points) to 10 s (bands at 17 k-points) on 16 vCPUs, summing to 33 s.", "Together these used 78 vCPU-minutes."]}}